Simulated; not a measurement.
{"formula": "CdZn3Te4", "space_group": "P-43m", "property": "a calculation that gave no result", "of": {"calculation": "a search for hops in a learned potential", "settings": {"ion": "Te", "by": "interstitial"}}, "method": {"name": "a search for hops in a learned potential, for the crystal as relaxed in r²SCAN+rVV10", "program": "UPET 0.3.1, and the DFT code"}, "notes": ["The remaining notes are on the crystal's structure and ground state.", "The gap in r²SCAN+rVV10 is typically 20 to 30% too narrow, by our tests.", "With spin–orbit coupling a gap in r²SCAN+rVV10 is usually too narrow, so it needn't be nearer the real one than the gap without."], "structure": {"cell": {"a": 6.192}, "sites": [["Cd", "1a", 0, 0, 0], ["Zn", "3c", 0, 0.5, 0.5], ["Te", "4e", 0.2598, 0.2598, 0.2598]], "relaxed_in": "r²SCAN+rVV10", "starting_structure": "an ordered model of a disordered alloy, made by putting other elements into a structure from the Materials Project or the Crystallography Open Database and relaxing it with the learned potential PET-OMat"}, "ground_state": {"method": "r²SCAN+rVV10", "program": "dft", "energy_above_hull_meV_per_atom": 11, "magnetic_order": "none"}, "notes_on_the_results": {"notes": ["No barrier is given for interstitial Te, since the learned potential PET-MAD lets the extra Te bond to another, as a neutral atom would and an ion wouldn't, so it may have missed the ion's own hops. So DFT had no sound path to calculate. The search ran in the learned potential PET-MAD, in a supercell of 64 atoms that repeats every 12.4 Å, with the crystal's lattice held. The interstitial and its saddles were then relaxed again in a cell of 256 atoms (21.4 Å), whose energies are given. The potential has no notion of charge. The interstitial can rest in several forms. Form A is a pair of Te atoms 2.76 Å apart that share one Te site. Form B, which is 0.29 eV higher, is at (0.27, 0.46, 0.54), with 1 Zn at 2.46 Å and 2 Te at 2.87 Å. Form C, which is 0.30 eV higher, is a pair of Te atoms 2.84 Å apart that share one Te site. Form D, which is 0.40 eV higher, is a pair of Te atoms 2.68 Å apart that share one Te site. Energies are counted from the interstitial's lowest form. The interstitial's lowest hops are one from form A to form A, in which 3 atoms move together, by 1.63, 1.45 and 1.45 Å, with its saddle at 0.18 eV; one from form B to form C, of 1.01 Å, at 0.31 eV; one from form A to form A, of 2.06 Å along ⟨110⟩, at 0.32 eV; one from form C to form D, of 0.83 Å, at 0.40 eV; one from form A to form D, of 1.53 Å, at 0.42 eV. Of 40 candidate hops, 9 were followed to a saddle, and 3 of those proved to be several hops in a row. As the potential relaxes them, without DFT, the hops that it followed to a saddle cross the crystal along ⟨110⟩ at 0.18 eV. That figure doesn't count as a value. Every barrier, place, length and energy here, but the perfect crystal's, comes from structures that the learned potential relaxed and DFT didn't. In the supercell the potential has 0.21 eV for the saddle that limits its own easiest path, and on the same structures, with no atom moved, a second potential, PET-OMat, has 0.08 eV."]}, "run_times": {"this_calculation": ["The learned potential PET-MAD, relaxations and nudged elastic bands for an interstitial's hops (65 atoms, at least 9 paths, minima and saddles relaxed again with 257 atoms): 9.3 min on 16 vCPUs (Intel Xeon)."]}}